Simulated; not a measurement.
{"formula": "SiC", "space_group": "P6_3mc", "property": "a dopant's or impurity's charge states, levels and formation energy", "of": {"defect": "F on C's site", "site": ["C", "2b", "1/3", "2/3", 0.4381]}, "series": ["Guests on C's site in SiC (P6_3mc)", "F on C's site in different crystals"], "results": {"r²SCAN": {"method": {"name": "r²SCAN supercell at one k-point, searched from several starting structures in PBEsol, corrected for its size, and set against HSE06's band edges, with the energies of the states that are stable or nearly so from a larger supercell of 184 atoms", "program": "VASP 6.6.1 for the supercells and the alignment of the band edges, and our DFT code for the host's permittivities, gap in HSE06 and competing phases, with our own scripts for the search, the relaxations and the size correction", "known_error": "As it's run here, against 16 measured levels of s and p elements on a site (12 in Si or Ge), this method was 0.09 eV off on average, or 7% of the gap (34% at worst), where guessing mid-gap is 31% off. That passed our mark. It gave no value for 2 more. The tests of the method as it's run here weren't blind: the calculation, and our rules for which values count, were refined after results on those cases had been seen, though nothing was fitted to them. Formation energies were checked only for 8 interstitial 3d metals in Si, and were 0.43 eV (16%) from measured ones on average, and mostly too low.", "formation_energies": "They are VASP's, all lowered by 0.03 eV, which is our DFT code's difference from it on single points at a charge of +1, each with its own elements. That is because VASP's PAW files here are lighter."}, "values": {"host_band_gap_in_HSE06_eV": 3.14, "stable_charges": [3, 2, 1, 0, -1], "transition_levels": [{"charges": "+3/+2", "above_valence_band_eV": 1.26, "below_conduction_band_eV": 1.87}, {"charges": "+2/+1", "above_valence_band_eV": 1.32, "below_conduction_band_eV": 1.82}, {"charges": "+1/0", "above_valence_band_eV": 2.75, "below_conduction_band_eV": 0.39}, {"charges": "0/-1", "above_valence_band_eV": 3.06, "below_conduction_band_eV": 0.08}], "formation_energy_with_fermi_level_at_valence_band_top_eV": {"+3": 0.65, "+2": 1.91, "+1": 3.23, "0": 5.98, "-1": 9.04}, "formation_energy_with_fermi_level_in_mid_gap_eV": 4.8, "growth_for_these_energies": {"favours_the_defect": "most", "chemical_potentials_from_elements_at_0_K_eV": {"F": -4.24, "C": -0.59}, "in_equilibrium_with": ["elemental Si", "solid SiF₄ from the Materials Project"]}, "unpaired_electrons": {"+3": 0, "+2": 1, "+1": 0, "0": 1, "-1": 0}}, "bader_charges": {"method": "Bader's partition of r²SCAN's density in our DFT code, on VASP's structures and spins, in units of e. They are usually much smaller than formal charges.", "by_the_cell's_charge": {"+3": {"guest": -0.91, "atom_that_it_replaces": -2.89, "nearest_neighbours": [{"element": "Si", "count": 4, "mean_charge": 2.86, "in_the_perfect_crystal": 2.89}]}, "+2": {"guest": -0.97, "atom_that_it_replaces": -2.89, "nearest_neighbours": [{"element": "Si", "count": 2, "mean_charge": 2.92, "in_the_perfect_crystal": 2.89}]}, "+1": {"guest": -1.0, "atom_that_it_replaces": -2.89, "nearest_neighbours": [{"element": "Si", "count": 2, "mean_charge": 2.95, "in_the_perfect_crystal": 2.89}]}, "0": {"guest": -0.96, "atom_that_it_replaces": -2.89, "nearest_neighbours": [{"element": "Si", "count": 1, "mean_charge": 3.0, "in_the_perfect_crystal": 2.9}]}, "−1": {"guest": -0.95, "atom_that_it_replaces": -2.89, "nearest_neighbours": [{"element": "Si", "count": 1, "mean_charge": 2.99, "in_the_perfect_crystal": 2.9}]}}}, "second_code": {"method": "Our DFT code repeated the stable states in r²SCAN as single points on VASP's structures and spins, with its own PAW files and its own energies of the elements. It then searched each for a lower electronic state, with the spin free and the atoms held. The structures, the band edges, any change in a larger supercell and any hydrogen-like estimate are taken from the first calculation, so those aren't checked.", "levels_above_valence_band": {"(+3/+2)": {"VASP_eV": 1.26, "dft_eV": 1.29, "difference_as_percent_of_the_gap": 0.8}, "(+2/+1)": {"VASP_eV": 1.32, "dft_eV": 1.33, "difference_as_percent_of_the_gap": 0.3}, "(+1/0)": {"VASP_eV": 2.75, "dft_eV": 2.75, "difference_as_percent_of_the_gap": 0.0}, "(0/−1)": {"VASP_eV": 3.06, "dft_eV": 3.05, "difference_as_percent_of_the_gap": -0.2}}, "formation_energy_from_the_elements_in_mid_gap": {"VASP_eV": 1.19, "dft_eV": 1.16, "difference_as_percent": -2.6}, "search_by_charge": {"+3": "It found no state more than 0.05 eV lower.", "+2": "It found no state more than 0.05 eV lower.", "+1": "It found no state more than 0.05 eV lower.", "0": "It found no state more than 0.05 eV lower.", "−1": "It found no state more than 0.05 eV lower."}}, "g0w0": {"method": "Our DFT code ran G₀W₀ from r²SCAN, without spin–orbit coupling, on the host's own cell, with a k-mesh of 6×6×2, and on the defect's closed shells, with the supercell's 96 sites and one k-point. A closed shell's quasiparticle gives the level with the atoms held, and our own code corrects that for the cell's size, taking its charge as a point. VASP's energy of the relaxation that follows is added where an electron leaves, and subtracted where one arrives. A level that takes several electrons at once is the mean of its steps. These levels weren't converged in the cell's size or checked against measurements, and a d or f level can depend strongly on the functional from which G₀W₀ starts.", "host's_gap_eV": 3.47, "levels": {"(+3/+2)": {"r²SCAN's_level_as_percent_of_HSE06's_gap": 40, "G₀W₀'s_level_above_its_valence_band_eV": 1.35, "as_percent_of_its_gap": 39, "steps": [{"from_charge": 3, "to_charge": 2, "G₀W₀'s_level_with_the_atoms_held_eV": 1.65, "r²SCAN's_relaxation_energy_eV": 0.36, "change_in_a_larger_supercell_eV": 0.07}]}, "(+2/+1)": {"r²SCAN's_level_as_percent_of_HSE06's_gap": 42, "G₀W₀'s_level_above_its_valence_band_eV": 1.3, "as_percent_of_its_gap": 37, "steps": [{"from_charge": 1, "to_charge": 2, "G₀W₀'s_level_with_the_atoms_held_eV": 0.37, "r²SCAN's_relaxation_energy_eV": 0.91, "change_in_a_larger_supercell_eV": 0.02}]}, "(+1/0)": {"r²SCAN's_level_as_percent_of_HSE06's_gap": 88, "G₀W₀'s_level_above_its_valence_band_eV": 2.86, "as_percent_of_its_gap": 82, "steps": [{"from_charge": 1, "to_charge": 0, "G₀W₀'s_level_with_the_atoms_held_eV": 3.25, "r²SCAN's_relaxation_energy_eV": 0.38, "change_in_a_larger_supercell_eV": -0.01}]}, "(0/−1)": {"r²SCAN's_level_as_percent_of_HSE06's_gap": 97, "G₀W₀'s_level_above_its_valence_band_eV": 3.13, "as_percent_of_its_gap": 90, "steps": [{"from_charge": -1, "to_charge": 0, "G₀W₀'s_level_with_the_atoms_held_eV": 2.69, "r²SCAN's_relaxation_energy_eV": 0.35, "change_in_a_larger_supercell_eV": 0.1}]}}}}, "HSE06": {"method": {"name": "HSE06 supercell at one k-point, with the atoms relaxed from where r²SCAN left them after a search in PBEsol, and corrected for its size, with r²SCAN's changes of energy in a larger supercell of 184 atoms", "program": "Our DFT code, after the semilocal runs in VASP 6.6.1, with our own scripts for the search, the relaxations and the size correction", "known_error": "As it's run here, against 18 measured levels of s and p elements on a site (13 in Si or Ge), this method was 0.08 eV off on average, or 9% of the gap (36% at worst), and mostly too high, where guessing mid-gap is 32% off. That passed our mark. The tests of the method as it's run here weren't blind: the calculation, and our rules for which values count, were refined after results on those cases had been seen, though nothing was fitted to them."}, "values": {"host_band_gap_eV": 3.14, "stable_charges": [3, 1, 0, -1], "further_charges_may_be_stable": true, "transition_levels": [{"charges": "+3/+1", "above_valence_band_eV": 1.22, "below_conduction_band_eV": 1.92}, {"charges": "+1/0", "above_valence_band_eV": 2.73, "below_conduction_band_eV": 0.41}, {"charges": "0/-1", "above_valence_band_eV": 2.98, "below_conduction_band_eV": 0.15}]}}, "DD-RSH-CAM": {"method": {"name": "DD-RSH-CAM supercell at one k-point, with the atoms relaxed from where r²SCAN left them after a search in PBEsol, and corrected for its size, with r²SCAN's changes of energy in a larger supercell of 184 atoms", "program": "Our DFT code, after the semilocal runs in VASP 6.6.1, with our own scripts for the search, the relaxations and the size correction", "known_error": "As it's run here, against 16 measured levels of s and p elements on a site (13 in Si or Ge), this method was 0.10 eV off on average, or 10% of the gap (42% at worst), and mostly too high, where guessing mid-gap is 31% off. That passed our mark. It gave no value for 2 more. The tests of the method as it's run here weren't blind: the calculation, and our rules for which values count, were refined after results on those cases had been seen, though nothing was fitted to them."}, "values": {"host_band_gap_eV": 3.34, "stable_charges": [3, 2, 1, 0, -1], "transition_levels": [{"charges": "+3/+2", "above_valence_band_eV": 1.27, "below_conduction_band_eV": 2.07}, {"charges": "+2/+1", "above_valence_band_eV": 1.27, "below_conduction_band_eV": 2.07}, {"charges": "+1/0", "above_valence_band_eV": 2.84, "below_conduction_band_eV": 0.49}, {"charges": "0/-1", "above_valence_band_eV": 3.1, "below_conduction_band_eV": 0.24}]}}}, "formation_energy_from_the_elements_in_mid_gap": {"about": "The guest comes from its element at 0 K, and any atom that it replaces returns to its own, so no compound limits their chemical potentials. The Fermi level is in the middle of HSE06's gap, and each method has its own lowest charge there. The elements have r²SCAN's structures and magnetic orders in each method, but for weak moments and moves worth under 0.05 eV, and any change that r²SCAN found in a larger supercell is added in each. Unless it's noted otherwise, the r²SCAN and rev-vdW-DF2 values are VASP's, shifted by our DFT code's difference from it on single points in r²SCAN. The HSE06 value comes from the same code and supercells as its levels, with no dispersion forces. The rev-vdW-DF2 value comes from single points in VASP on r²SCAN's structures and spins, at each charge within 0.5 eV of the lowest in r²SCAN. HSE06's and rev-vdW-DF2's formation energies haven't been checked against measurements.", "r²SCAN": {"program": "VASP, shifted towards our DFT code", "charge": 1, "energy_eV": 1.16}, "HSE06": {"program": "our DFT code", "charge": 1, "energy_eV": 1.32, "by_charge_with_fermi_level_at_valence_band_top_eV": {"+3": -2.69, "+1": -0.25, "0": 2.47, "−1": 5.46}}, "rev-vdW-DF2": {"program": "VASP, shifted towards our DFT code", "charge": 1, "energy_eV": 1.02}, "agreement": {"on_the_sign": "they agree", "spread_eV": 0.3, "spread_as_percent_of_the_mean_size": 26}}, "explaining_quantities": {"about": "These are for the first supercell, and the charges that came out stable, except those whose energy is only an estimate. Each functional relaxes from the last one's structure, and stops once it's predicted to gain under 8 meV more (16 in r²SCAN, after its first step), so distances may be a few hundredths of an Å off its own minimum, or still the last one's. One k-point can split bonds that should be equal, by as much as 6% for a soft centre in a narrow gap, and so a splitting of that size doesn't show a real distortion. A guest's move off its site may be false too. Orbitals are Kohn–Sham ones at the supercell's one k-point, which misses the band edges, and count from that functional's own valence-band top with no correction for the cell's charge, so they aren't transition levels. The nearest atoms needn't all be bonded.", "host_band_edges_on_r²SCAN's_structure_with_the_mean_potentials_aligned": {"r²SCAN": {"valence_band_top_eV": 0.0, "conduction_band_bottom_eV": 2.61}, "HSE06": {"valence_band_top_eV": -0.48, "conduction_band_bottom_eV": 2.66}}, "host_static_permittivity_in_r²SCAN_principal_values": [9.8, 9.8, 10.4], "r²SCAN": {"moments_and_shares": "within VASP's atomic spheres", "nearest_atoms_of_the_replaced_atom_Å": {"Si": [1.88, 1.88, 1.88, 1.89]}, "by_charge": {"+3": {"no_atom_moved_in_this_functional": true, "nearest_atoms_Å": {"Si": [2.15, 2.16, 2.19, 2.22]}, "guest_off_its_site_Å": 0.04, "largest_move_of_a_host_atom_Å": 0.3, "the_cell's_moment_μB": 0, "highest_filled_orbital": {"eV": -0.32, "percent_on_the_guest": 0}, "lowest_empty_orbital": {"eV": 1.76, "percent_on_the_guest": 6}}, "+2": {"nearest_atoms_Å": {"Si": [1.87, 1.96, 2.45, 2.46]}, "guest_off_its_site_Å": 0.42, "largest_move_of_a_host_atom_Å": 0.3, "the_cell's_moment_μB": 1, "moment_on_the_guest_μB": 0.04, "highest_filled_orbital": {"eV": 1.25, "percent_on_the_guest": 9}, "lowest_empty_orbital": {"eV": 1.91, "percent_on_the_guest": 7}}, "+1": {"nearest_atoms_Å": {"Si": [1.76, 1.85, 2.5], "C": [2.47]}, "guest_off_its_site_Å": 0.79, "largest_move_of_a_host_atom_Å": 0.3, "the_cell's_moment_μB": 0, "highest_filled_orbital": {"eV": 0.58, "percent_on_the_guest": 10}, "lowest_empty_orbital": {"eV": 2.74, "percent_on_the_guest": 2}}, "0": {"nearest_atoms_Å": {"Si": [1.68, 2.17, 2.47, 2.47]}, "guest_off_its_site_Å": 0.77, "largest_move_of_a_host_atom_Å": 0.52, "the_cell's_moment_μB": 1, "moment_on_the_guest_μB": 0.01, "highest_filled_orbital": {"eV": 1.86, "percent_on_the_guest": 2}, "lowest_empty_orbital": {"eV": 2.74, "percent_on_the_guest": 2}}, "-1": {"nearest_atoms_Å": {"Si": [1.66, 2.26, 2.52, 2.54]}, "guest_off_its_site_Å": 0.89, "largest_move_of_a_host_atom_Å": 0.66, "the_cell's_moment_μB": 0, "highest_filled_orbital": {"eV": 1.97, "percent_on_the_guest": 1}, "lowest_empty_orbital": {"eV": 3.02, "percent_on_the_guest": 2}}}}, "HSE06": {"moments_and_shares": "Hirshfeld's and Voronoi's, in our DFT code", "nearest_atoms_of_the_replaced_atom_Å": {"Si": [1.88, 1.88, 1.88, 1.89]}, "by_charge": {"+3": {"nearest_atoms_Å": {"Si": [2.15, 2.16, 2.19, 2.22]}, "guest_off_its_site_Å": 0.04, "largest_move_of_a_host_atom_Å": 0.31, "the_cell's_moment_μB": 0, "highest_filled_orbital": {"eV": -0.33, "percent_on_the_guest": 0}, "lowest_empty_orbital": {"eV": 2.37, "percent_on_the_guest": 9}}, "+1": {"nearest_atoms_Å": {"Si": [1.75, 1.83, 2.5], "C": [2.47]}, "guest_off_its_site_Å": 0.79, "largest_move_of_a_host_atom_Å": 0.29, "the_cell's_moment_μB": 0, "highest_filled_orbital": {"eV": 0.6, "percent_on_the_guest": 9}, "lowest_empty_orbital": {"eV": 3.28, "percent_on_the_guest": 2}}, "0": {"nearest_atoms_Å": {"Si": [1.67, 2.18, 2.45, 2.46]}, "guest_off_its_site_Å": 0.77, "largest_move_of_a_host_atom_Å": 0.52, "the_cell's_moment_μB": 1, "moment_on_the_guest_μB": 0.02, "highest_filled_orbital": {"eV": 2.21, "percent_on_the_guest": 2}, "lowest_empty_orbital": {"eV": 3.29, "percent_on_the_guest": 2}}, "-1": {"nearest_atoms_Å": {"Si": [1.64, 2.34, 2.47, 2.5]}, "guest_off_its_site_Å": 0.86, "largest_move_of_a_host_atom_Å": 0.69, "the_cell's_moment_μB": 0, "highest_filled_orbital": {"eV": 2.15, "percent_on_the_guest": 1}, "lowest_empty_orbital": {"eV": 3.57, "percent_on_the_guest": 1}}}}, "DD-RSH-CAM": {"moments_and_shares": "Hirshfeld's and Voronoi's, in our DFT code", "nearest_atoms_of_the_replaced_atom_Å": {"Si": [1.88, 1.88, 1.88, 1.89]}, "by_charge": {"+3": {"no_atom_moved_in_this_functional": true, "nearest_atoms_Å": {"Si": [2.15, 2.16, 2.19, 2.22]}, "guest_off_its_site_Å": 0.04, "largest_move_of_a_host_atom_Å": 0.3, "the_cell's_moment_μB": 0, "highest_filled_orbital": {"eV": -0.33, "percent_on_the_guest": 0}, "lowest_empty_orbital": {"eV": 2.58, "percent_on_the_guest": 9}}, "+2": {"nearest_atoms_Å": {"Si": [1.8, 1.91, 2.5, 2.5]}, "guest_off_its_site_Å": 0.49, "largest_move_of_a_host_atom_Å": 0.3, "the_cell's_moment_μB": 1, "moment_on_the_guest_μB": 0.08, "highest_filled_orbital": {"eV": 1.35, "percent_on_the_guest": 11}, "lowest_empty_orbital": {"eV": 2.62, "percent_on_the_guest": 9}}, "+1": {"nearest_atoms_Å": {"Si": [1.74, 1.82, 2.5], "C": [2.46]}, "guest_off_its_site_Å": 0.79, "largest_move_of_a_host_atom_Å": 0.28, "the_cell's_moment_μB": 0, "highest_filled_orbital": {"eV": 0.6, "percent_on_the_guest": 9}, "lowest_empty_orbital": {"eV": 3.51, "percent_on_the_guest": 2}}, "0": {"nearest_atoms_Å": {"Si": [1.64, 2.18, 2.47, 2.47]}, "guest_off_its_site_Å": 0.78, "largest_move_of_a_host_atom_Å": 0.51, "the_cell's_moment_μB": 1, "moment_on_the_guest_μB": 0.02, "highest_filled_orbital": {"eV": 2.19, "percent_on_the_guest": 2}, "lowest_empty_orbital": {"eV": 3.5, "percent_on_the_guest": 2}}, "-1": {"nearest_atoms_Å": {"Si": [1.61, 2.33, 2.49, 2.51]}, "guest_off_its_site_Å": 0.87, "largest_move_of_a_host_atom_Å": 0.66, "the_cell's_moment_μB": 0, "highest_filled_orbital": {"eV": 2.2, "percent_on_the_guest": 1}, "lowest_empty_orbital": {"eV": 3.8, "percent_on_the_guest": 1}}}}}, "structure": {"host": {"relaxed_in": "r²SCAN", "relaxed_by": "our DFT code", "cell": {"a": 3.078, "c": 10.077}, "sites": [["Si", "2a", 0, 0, 0], ["Si", "2b", "1/3", "2/3", 0.2501], ["C", "2a", 0, 0, 0.1874], ["C", "2b", "1/3", "2/3", 0.4381]], "starting_structure": "a calculated one from the Alexandria database"}, "defect_in_r²SCAN": {"supercell_vectors_Å": [[0.0, 0.0, 10.077], [9.233, 5.331, 0.0], [0.0, 10.662, 0.0]], "the_16_nearest_atoms_from_the_guest_by_charge_Å": {"+3": [["Si", 1.75, 1.0, 0.74], ["Si", -0.02, -0.02, -2.16], ["Si", -1.79, 1.0, 0.75], ["Si", -0.01, -2.09, 0.75], ["C", 1.52, 2.64, 0.02], ["C", 1.53, 0.87, -2.5], ["C", 3.06, -0.03, 0.02], ["C", -1.55, 2.65, 0.02], ["C", -1.56, 0.87, -2.49], ["C", -0.02, -1.81, -2.49], ["C", 1.51, 0.86, 2.54], ["C", -3.09, -0.03, 0.02], ["C", 1.53, -2.69, 0.02], ["C", -1.54, 0.86, 2.54], ["C", -1.56, -2.69, 0.02], ["C", -0.01, -1.79, 2.54]], "+2": [["Si", -0.23, -0.14, -1.85], ["Si", 1.48, 0.85, 0.96], ["Si", -2.05, 0.86, 1.03], ["Si", -0.28, -2.21, 1.03], ["C", 1.3, 0.75, -2.27], ["C", 1.28, 2.53, 0.27], ["C", 2.83, -0.16, 0.27], ["C", -1.79, 0.73, -2.23], ["C", -0.26, -1.93, -2.23], ["C", -1.8, 2.51, 0.29], ["C", 1.28, -2.82, 0.29], ["C", 1.26, 0.72, 2.78], ["Si", 1.28, 2.53, -1.63], ["Si", 2.83, -0.16, -1.63], ["C", -3.37, -0.17, 0.28], ["C", -1.83, -2.84, 0.28]], "+1": [["Si", -0.43, -0.29, -1.68], ["Si", 1.27, 0.69, 1.15], ["C", 1.1, 0.59, -2.13], ["Si", -2.13, 0.42, 1.24], ["Si", -0.66, -2.12, 1.24], ["C", 1.06, 2.37, 0.48], ["C", 2.62, -0.33, 0.48], ["C", -2.03, 0.55, -2.02], ["C", -0.5, -2.09, -2.02], ["Si", 1.06, 2.36, -1.43], ["Si", 2.61, -0.33, -1.43], ["C", -2.02, 2.23, 0.53], ["C", 0.96, -2.93, 0.53], ["C", 1.02, 0.54, 2.97], ["Si", -2.03, 2.32, -1.37], ["Si", -0.51, 3.2, 1.13]], "0": [["Si", 1.18, 0.69, 0.97], ["Si", -0.57, -0.32, -2.07], ["Si", -0.79, -2.09, 1.05], ["Si", -2.21, 0.37, 1.05], ["C", 1.02, 0.59, -2.24], ["C", 2.55, -0.34, 0.33], ["C", 0.98, 2.39, 0.33], ["Si", 2.51, -0.33, -1.57], ["Si", 0.96, 2.34, -1.57], ["C", 0.93, 0.54, 2.81], ["C", 0.86, -2.92, 0.37], ["C", -2.11, 2.21, 0.37], ["C", -0.61, -2.15, -2.18], ["C", -2.17, 0.56, -2.18], ["Si", 2.46, -2.11, 0.97], ["Si", -0.6, 3.19, 0.97]], "-1": [["Si", -1.12, 1.2, 0.27], ["Si", 0.66, -2.13, 0.37], ["Si", 2.25, 1.13, -0.07], ["Si", 0.87, 0.34, -2.36], ["C", -2.49, 0.26, -0.48], ["C", -0.92, 1.17, 2.09], ["C", -0.93, -2.44, -0.51], ["C", 0.67, -1.52, 2.11], ["Si", -2.41, -1.53, 0.13], ["Si", -0.86, -0.63, 2.68], ["C", -0.85, 2.88, -0.47], ["C", 2.18, 1.12, 1.9], ["C", -0.79, 1.14, -2.96], ["C", 2.27, -2.4, -0.52], ["Si", -2.37, 0.26, -2.37], ["Si", 0.67, 2.02, 2.62]]}}}, "notes": {"on all the methods": ["Charges from +3 to −1 were calculated, in a supercell of 96 atoms whose images lie 10.1 Å apart. There, at one mean-value k-point, away from Γ, VASP relaxed 95 defect structures with PBEsol, and then, with r²SCAN, the best at each charge that the defect held. A relaxation stops, often at its first step in the second functional, once it is predicted to gain under 4 meV more in the first or 8 meV in the second (16 after its first step), and that gain is counted. One that runs out of steps may have up to 50 meV left. The size correction (after Kumagai and Oba) uses a static permittivity of 9.8 to 10.4 by axis. Of the structures in PBEsol, 44 began from random distortions on the reported site, at charges of +3, +2, +1, 0 and −1. Where PBEsol left other forms near the best there, the lowest few were relaxed in r²SCAN too. Last, four in PBEsol began from the best structure of a nearby charge. That stage, with its finds carried to nearby charges, lowered the first supercell's own state by 0.33 eV at −1. Since the first supercell's size can decide between close structures, seven more of them, at charges of +3, +1, 0 and −1, were relaxed in r²SCAN in a larger one too. For the charge 0 such a structure lies 0.15 eV (5% of HSE06's gap) below the earlier choice there, and 0.02 eV below it in the first supercell. It takes that one's place in both cells. A structure that was replaced didn't go on to the hybrids, in which it could be the lower. Each of two sites of C had its own search through the charges. The numbers here are for the site C2, on which the defect costs least in r²SCAN, to within 0.05 eV, at a charge of 0.", "The levels on the other site are only for information, and are from r²SCAN's energies in the first supercell, counted from HSE06's valence-band top. On C1 it costs 0.21 eV less in mid-gap, and has (+3/+2) at 1.03 eV; (+2/+1) at 1.15 eV; (+1/0) at 2.99 eV; (0/−1) at 3.08 eV.", "Only the nearest neighbours are listed, so longer bonds may be left out.", "An element's sites are numbered in the order in which the structure lists them.", "Every value leaves out spin–orbit coupling, which in r²SCAN hardly changes the host's gap.", "The host was relaxed with its symmetry kept. On a coarser k-mesh that both codes took, VASP's gap with the supercell's PAW files differs from our DFT code's in HSE06 by +0.004 eV (+0.1%), and in DD-RSH-CAM by +0.027 eV (+0.8%).", "DD-RSH-CAM's share of exact exchange comes from the electronic permittivity in r²SCAN, and wasn't made self-consistent. Fitted to the screening in the random-phase approximation on r²SCAN's bands, its inverse range is 1.45 Å⁻¹.", "The search can still miss a lower structure. In 91 settled defects of a random sample, twelve further random starting structures at each charge that they held lowered the least energy at some Fermi level by over 0.1 eV in 11, in r²SCAN's first supercell. The median of those falls was 0.4 eV (17% of the gap), and the largest 1.9 eV. Counting unstable charges too, 27 of 424 states fell by over 0.1 eV. This record's values include no such further random structures.", "At a charge of −1, the stage with random starts replaced the search's earlier state, for a gain of under 0.5 eV. That earlier state may not have gone on to any larger supercell or hybrid, where it could be the lower. ", "To scale any error here, 0.1 eV is 3.2% of this crystal's gap in HSE06. The tests and other runs of ours that the methods' notes cite mostly used earlier builds of the programs."], "on r²SCAN": ["Aligned by the mean electrostatic potential, HSE06's valence-band top lies 0.48 eV below r²SCAN's, and its conduction-band bottom 0.05 eV above r²SCAN's, whose gap is 2.61 eV with the supercell's settings. Unless it is said below, a deep level stays put while those edges move, so its depth changes by that edge's shift.", "With r²SCAN, VASP also relaxed the states that are stable or nearly so in a larger supercell, of 184 atoms whose images lie 13.0 Å apart, and corrected them likewise. That changed their energies by −0.09 eV at +3, −0.02 eV at +2, 0.00 eV at +1, −0.01 eV at 0 and +0.09 eV at −1. The results include those changes, while the structures and the relaxation that follows a capture are the first cell's. Any other charge takes the change of the nearest one that was repeated, or of that one's earlier structure where the larger cell chose another. Counting from the valence-band top, and with the structures that the larger cell chose, the first cell alone gave (+3/+2) at 1.20 eV; (+2/+1) at 1.30 eV; (+1/0) at 2.76 eV; (0/−1) at 2.96 eV. A still larger cell might move (0/−1) by up to as much again, either way.", "At a charge of +3, it has 4 Si at 2.15 to 2.22 Å, where C had 4 Si at 1.89 Å. At a charge of +2, with one unpaired electron and 54% of the atoms' spin on two Si, it has 2 Si at 1.87 to 1.96 Å, where C had 4 Si at 1.89 Å (of which 2 Si are now 2.45 Å away), and lies 0.4 Å off the site. At a charge of +1, it has 2 Si at 1.76 to 1.85 Å, where C had 4 Si at 1.89 Å (of which 2 Si are now 2.50 to 2.54 Å away), and lies 0.8 Å off the site. At a charge of 0, with one unpaired electron and 41% of the atoms' spin on one Si, it has 1 Si at 1.68 Å, where C had 4 Si at 1.89 Å (of which 3 Si are now 2.17 to 2.47 Å away), and lies 0.8 Å off the site. At a charge of −1, it has 1 Si at 1.66 Å, where C had 4 Si at 1.89 Å (of which 3 Si are now 2.26 to 2.54 Å away), and lies 0.9 Å off the site.", "Of that relaxation, 0.10 eV is the correction for the cell's size, mostly for the ions' polarisation beyond it. The motion and its forces are only those within the cell. By the forces that set off that motion, the phonons' mean energy is 36 meV, and so the Huang–Rhys factor is 19. That makes the band 0.37 eV wide at half its height in the cold, and 0.48 eV at 300 K. The two states' parabolas cross 0.46 eV up, which is the classical barrier to capture without light. Any error in HSE06's gap passes into these energies. Stiff modes rule the phonons' mean energy, so the Huang–Rhys factor is a lower bound. In our tests of an earlier version of this method in GaN, emission peaks were 0.15 to 0.9 eV too low, or 4 to 26% of its gap.", "F₂ is taken as no richer than at 1000 K and 1 bar, and all else is at 0 K.", "The size correction reaches 1.7 eV in the first supercell, so the energy at a charge of +3 is less sure. The level (0/−1) lies so near the conduction-band bottom that the charge −1 may not be stable. The charge +2 is stable by only 0.03 eV, which is within this method's error, so it may not be stable at all. HSE06 often makes so wide a gap too narrow, by a few tenths of an eV or, in the widest, by over 2 eV, so levels may lie further from one edge or both than is given, and one just inside the true gap may be missed. The edges' error also passes into the formation energies of charged states, and of those with a shallow or localised carrier.", "The chemical potentials rest on energies at 0 K in r²SCAN, by our DFT code, of the elements, the host and any competing phases, each relaxed within its symmetry and searched for lower magnetic states in small cells. Those phases were picked from lists of known and predicted crystals by earlier calculations and learned potentials' estimates, so one may have been missed. Unmeasured cells that seem to be only the host with a little of the guest weren't counted.", "The potentials depend on a compound that is made of molecules, and is counted as a solid at 0 K. If it's a gas in a real growth, the defect's cost could differ by an eV or more."], "on HSE06": ["Our DFT code then relaxed the perfect cell and five of the defect's structures in HSE06, on the same lattice. The perfect cell's atoms hardly moved. The valence-band top and the gap of 3.14 eV are HSE06's by our DFT code for the crystal's own cell, whose atoms were relaxed likewise, but on a k-mesh and with its symmetry kept. That hardly changed the gap.", "At each structure's end our DFT code searched for a lower electronic state, with the net spin free. The atoms were held in that search, so it can miss a state that is lower only once they have moved. For the states that count it found none more than 0.03 eV lower.", "With r²SCAN, VASP also relaxed the states that are stable or nearly so in a larger supercell, of 184 atoms whose images lie 13.0 Å apart, and corrected them likewise. That changed their energies by −0.09 eV at +3, −0.02 eV at +2, 0.00 eV at +1, −0.01 eV at 0 and +0.09 eV at −1. HSE06 wasn't run in that cell, and its energies at those charges are given the same changes. A still larger cell might move a level by up to as much again, either way. Any other charge takes the change of the nearest one that was repeated, or of that one's earlier structure where the larger cell chose another.", "As the Fermi level rises through the gap, the defect's charge goes from +3 to +1, then 0, then −1. (+3/+1) lies 1.22 eV above the valence-band top and 1.92 eV below the conduction-band bottom. It takes more than one electron at once, but there the charge +2 lies 0.03 eV higher, so near that a negative U isn't shown. (+1/0) lies 2.73 eV above the valence-band top and 0.41 eV below the conduction-band bottom. (0/−1) lies 2.98 eV above the valence-band top and 0.15 eV below the conduction-band bottom.", "Counting from the valence-band top, the study from r²SCAN's energies, in the same gap, has (+3/+2) at 1.26 eV; (+2/+1) at 1.32 eV; (+1/0) at 2.75 eV; (0/−1) at 3.06 eV.", "At a charge of +3, it has 4 Si at 2.15 to 2.22 Å, where C had 4 Si at 1.89 Å. At a charge of +1, it has 2 Si at 1.75 to 1.83 Å, where C had 4 Si at 1.89 Å (of which 2 Si are now 2.50 to 2.53 Å away), and lies 0.8 Å off the site. At a charge of 0, with one unpaired electron, it has 1 Si at 1.67 Å, where C had 4 Si at 1.89 Å (of which 3 Si are now 2.18 to 2.46 Å away), and lies 0.8 Å off the site. At a charge of −1, it has 1 Si at 1.64 Å, where C had 4 Si at 1.89 Å (of which 3 Si are now 2.34 to 2.50 Å away), and lies 0.9 Å off the site.", "The defect's own relaxation in HSE06 gained 0.00 eV at +3, 0.01 eV at +2, 0.01 eV at +1, 0.01 eV at 0 and 0.03 eV at −1.", "The following capture's numbers are only for information, and aren't settled, since one of its two states isn't counted as stable. At a charge of +3 the defect can capture an electron from the conduction-band bottom, which frees 1.89 eV. The atoms then move, by 1.9 amu^½ Å in mass-weighted distance, and give 0.36 eV to phonons, so the emission peaks at 1.54 eV. Of that relaxation, 0.09 eV is the correction for the cell's size, mostly for the ions' polarisation beyond it. The motion and its forces are only those within the cell. By the forces that set off that motion, the phonons' mean energy is 51 meV, and so the Huang–Rhys factor is 6.9. That makes the band 0.32 eV wide at half its height in the cold, and 0.37 eV at 300 K. The two states' parabolas cross 1.7 eV up, which is the classical barrier to capture without light. Any error in HSE06's gap passes into these energies. This capture is at the level (+3/+2), 1.25 eV above the valence-band top and 1.89 eV below the conduction-band bottom. That isn't among the levels above, since the state at a charge of +2 misses being stable by 0.03 eV where it comes nearest. In that state, with one unpaired electron and 38% of the atoms' spin on two Si, it has 2 Si at 1.86 to 1.95 Å, where C had 4 Si at 1.89 Å (of which 2 Si are now 2.46 Å away), and lies 0.4 Å off the site.", "HSE06 often makes so wide a gap too narrow, by a few tenths of an eV or, in the widest, by over 2 eV, so levels may lie further from one edge or both than is given, and one just inside the true gap may be missed."], "on DD-RSH-CAM": ["Our DFT code then relaxed the perfect cell and five of the defect's structures in DD-RSH-CAM, on the same lattice. The perfect cell's atoms hardly moved. The valence-band top and the gap of 3.34 eV are DD-RSH-CAM's by our DFT code for the crystal's own cell, whose atoms were relaxed likewise, but on a k-mesh and with its symmetry kept. That hardly changed the gap. DD-RSH-CAM's share of exact exchange falls from 100% at short range to 15% at long range, which is the inverse of the crystal's electronic permittivity, and is half way between at 0.3 Å.", "At each structure's end our DFT code searched for a lower electronic state, with the net spin free. The atoms were held in that search, so it can miss a state that is lower only once they have moved. For the states that count it found none more than 0.03 eV lower.", "With r²SCAN, VASP also relaxed the states that are stable or nearly so in a larger supercell, of 184 atoms whose images lie 13.0 Å apart, and corrected them likewise. That changed their energies by −0.09 eV at +3, −0.02 eV at +2, 0.00 eV at +1, −0.01 eV at 0 and +0.09 eV at −1. DD-RSH-CAM wasn't run in that cell, and its energies at those charges are given the same changes. A still larger cell might move a level by up to as much again, either way. Any other charge takes the change of the nearest one that was repeated, or of that one's earlier structure where the larger cell chose another.", "Counting from the valence-band top, the study from r²SCAN's energies, in HSE06's gap of 3.1 eV, has (+3/+2) at 1.26 eV; (+2/+1) at 1.32 eV; (+1/0) at 2.75 eV; (0/−1) at 3.06 eV.", "At a charge of +3, it has 4 Si at 2.15 to 2.22 Å, where C had 4 Si at 1.89 Å. At a charge of +2, with one unpaired electron and 39% of the atoms' spin on two Si, it has 2 Si at 1.80 to 1.91 Å, where C had 4 Si at 1.89 Å (of which 2 Si are now 2.50 Å away), and lies 0.5 Å off the site. At a charge of 0, with one unpaired electron, it has 1 Si at 1.64 Å, where C had 4 Si at 1.89 Å (of which 3 Si are now 2.18 to 2.47 Å away), and lies 0.8 Å off the site. At a charge of −1, it has 1 Si at 1.61 Å, where C had 4 Si at 1.89 Å (of which 3 Si are now 2.33 to 2.51 Å away), and lies 0.9 Å off the site.", "The defect's own relaxation in DD-RSH-CAM gained 0.00 eV at +3, 0.04 eV at +2, 0.02 eV at +1, 0.03 eV at 0 and 0.04 eV at −1.", "The atoms then move, by 2.8 amu^½ Å in mass-weighted distance, and give 0.66 eV to phonons, so the emission peaks at 1.40 eV. Of that relaxation, 0.10 eV is the correction for the cell's size, mostly for the ions' polarisation beyond it. The motion and its forces are only those within the cell. By the forces that set off that motion, the phonons' mean energy is 41 meV, and so the Huang–Rhys factor is 16. That makes the band 0.39 eV wide at half its height in the cold, and 0.48 eV at 300 K. The two states' parabolas cross 0.74 eV up, which is the classical barrier to capture without light. Any error in DD-RSH-CAM's gap passes into these energies. Stiff modes rule the phonons' mean energy, so the Huang–Rhys factor is a lower bound. This hybrid's light, as it's calculated here, wasn't checked against measurement.", "The charge +2 is stable by only 0.01 eV, which is within this method's error, so it may not be stable at all."]}, "run_times": ["HSE06 single point, with a search for lower states, in our DFT code, 2 runs (96 atoms): 13 to 15 s each on one H200.", "HSE06 relaxation, with a search for lower states, in our DFT code, 5 runs (96 atoms): 12 to 35 s each on one H200.", "HSE06 band edges of the host in our DFT code, 2 runs (8 atoms): 10 to 11 s each on 16 vCPUs (AMD EPYC).", "HSE06 relaxation of the host's own cell in our DFT code (8 atoms): 11 s on 8 vCPUs (AMD EPYC).", "HSE06 relaxation, with a search for lower states, in our DFT code (96 atoms): 747 s on 8 vCPUs (Intel Xeon).", "DD-RSH-CAM single point, with a search for lower states, in our DFT code (96 atoms): 26 s on one H200.", "DD-RSH-CAM relaxation, with a search for lower states, in our DFT code, 5 runs (96 atoms): 18 to 26 s each on one H200.", "DD-RSH-CAM band edges of the host in our DFT code, 2 runs (8 atoms): 13 to 14 s each on 16 vCPUs (AMD EPYC).", "DD-RSH-CAM relaxation of the host's own cell in our DFT code (8 atoms): 19 s on 8 vCPUs (AMD EPYC).", "DD-RSH-CAM relaxation, with a search for lower states, in our DFT code (96 atoms): 885 s on 8 vCPUs (Intel Xeon).", "DD-RSH-CAM single point, with a search for lower states, in our DFT code (96 atoms): 140 s on 8 vCPUs (Intel Xeon).", "HSE06 single point of a reference in our DFT code, 2 runs (2 to 4 atoms): 5 to 24 s each on 8 vCPUs (AMD EPYC).", "r²SCAN single point, with a search for lower states, in our DFT code, 6 runs (96 atoms): 34 to 150 s each on 8 vCPUs (AMD EPYC, Intel Xeon).", "r²SCAN single point of a reference in our DFT code, 2 runs (2 to 4 atoms): 4 to 5 s each on 8 vCPUs (AMD EPYC).", "G₀W₀ of the host in our DFT code (8 atoms): 7 s on 16 vCPUs (AMD EPYC).", "G₀W₀ of a doped supercell in our DFT code, 3 runs (96 atoms): 50 to 131 s each on 16 vCPUs (AMD EPYC, Intel Xeon)."]}